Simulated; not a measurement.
{"formula": "Zr2Rh3Cu4", "space_group": "C2/m", "property": "orbital make-up of the electronic states", "method": {"name": "r²SCAN, with Löwdin's projections of the states", "program": "our DFT code", "known_error": "In our tests on 61 crystals, our DFT code and VASP agreed within 0.05 eV on a centre and 1 point on a share nine times in ten, but another choice of orbitals often changes a share by 10 to 60% of itself, and typically moves a centre by 0.1 eV, or by 0.3 for an early metal's d and 0.7 for a metal's p."}, "notes": ["Our DFT code projects the states on free atoms' orbitals, made orthogonal by Löwdin's method, and our own script averages over energy, so counts and shares are approximate.", "A shell's centre is the mean energy of the middle 80% of its filled states, over all its element's atoms, and its marks are the means around their 10% and 90% points. Its count includes its share of the bonds, so a formally empty shell has one too.", "Energies are from the Fermi level, and states are counted down to −12 eV, or −17 for Zr 4d. A shell may have gaps between its marks, so its centre is a mean and needn't be a level. Weight in a distant band can pull a mark far out, and the centre too.", "Densities of states are of both spins, and are converged to about 5%, except beside narrow peaks and in dips. Those at the Fermi level are averaged over about 0.1 eV, so beside a steep edge they take in its tail.", "The rest of the states lies in shells that aren't named, such as most elements' outer s, or in no orbital, as between the atoms. Most metals' empty p shells aren't projected on, so their neighbours' counts and shares take in part of that weight."], "structure": {"cell": {"a": 9.034, "b": 3.794, "c": 8.212, "beta": 112.87}, "sites": [["Zr", "4i", 0.332, 0, 0.7704], ["Rh", "2a", 0, 0, 0], ["Rh", "4i", 0.342, 0, 0.4419], ["Cu", "4i", 0.0052, 0, 0.6676], ["Cu", "4i", 0.3314, 0, 0.1067]], "relaxed_in": "r²SCAN", "starting_structure": "a calculated one from the Alexandria database"}, "values": {"filled_shells": {"Zr 4d": {"electrons_per_atom": 3.1, "centre_eV": -2.95, "lower_mark_eV": -5.1, "upper_mark_eV": -0.6}, "Rh 4d": {"electrons_per_atom": 8.4, "centre_eV": -2.62, "lower_mark_eV": -4.6, "upper_mark_eV": -0.9}, "Cu 3d": {"electrons_per_atom": 9.7, "centre_eV": -2.99, "lower_mark_eV": -4.2, "upper_mark_eV": -1.7}}, "states_at_the_fermi_level_per_eV_per_atom": 0.56, "mean_states_per_eV_per_atom_in_ranges_from_the_fermi_level": {"−1.5 to 0 eV": 0.87, "−0.3 to 0 eV": 0.64, "0 to 0.3 eV": 0.46, "0 to 1.5 eV": 0.39}, "shares_at_the_fermi_level_percent": {"Rh 4d": 36, "Zr 4d": 27, "Cu 3d": 10, "the rest": 27}, "states_at_the_fermi_level_per_eV_per_atom_of_its_element": {"Zr 4d": 0.68, "Rh 4d": 0.6, "Cu 3d": 0.13}}, "ground_state": {"method": "r²SCAN", "program": "our DFT code", "energy_above_hull_meV_per_atom": 94, "magnetic_order": "none"}, "notes_on_the_results": {"notes": ["Within 1.5 eV of the Fermi level the density of states, per eV and atom and averaged over about 0.1 eV, is highest (1.53) at −1.40 eV. Within 1.5 eV of the Fermi level it is lowest (0.31) at +0.45 eV."]}, "run_times": {"this_property": ["Our DFT code, r²SCAN single point with density of states (9 atoms, 11×11×11 k-mesh, 20×20×20 k-mesh for the density of states): 3.6 min on 16 vCPUs (Intel Xeon)."]}}